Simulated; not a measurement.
{"material": "amorphous SiO₂/largely crystalline HfO₂ with an oxide layer of 75% Sr and 25% Sn", "family": "dipole layers between amorphous silica and largely crystalline hafnia", "design": {"dopant": "Sr", "codopant": "Sn", "share": 25}, "added_cations_1e14_per_cm2": {"Sn": 1.81, "Sr": 5.44}, "method": "Learned potentials made this structure. NEP89 quenched the two films, and PET-MAD relaxed them, and then, with every mass set to 25 u, melted the middle of the stack at 5000 K, held it at 3200 K for 4.5 ps, cooled it to 1400 K in 9 ps and then to 100 K, and relaxed it. r²SCAN at 500 eV (PAW, Γ point, dipole correction) then relaxed it for up to 12 steps, towards 0.12 eV/Å. Atoms tagged 0 stayed where the potentials put them, and those tagged 2 moved as one body. The undoped stacks' and crystalline oxides' values were calculated beforehand in the DFT code, with the same PAW files. A threshold shift is the vacuum step of a blank, which is the same stack with a layer of HfO₂, less this stack's.", "check_against_measurements": "This method missed its check: for six elements, differences between mean shifts were 0.32 V off, where 0.25 was allowed and predicting no change gives 0.44. That supports a large change's direction, and not its size. The other quantities are unchecked. No measured shift was compared for Sn. Measured with Sr alone, in other stacks: the most negative of five caps of unknown dose (Kirsch et al., Applied Physics Letters, 2008), whose shifts were 0.25 to 0.6 V in size (Sivasubramani et al., VLSI Symposium 2007).", "limits": "There is no silicon channel, gate metal or fixed charge, and the layer was put at the interface by hand. The potentials have no explicit long-range electrostatics. PET-MAD's energies favour large dipoles more than r²SCAN's do, so it probably exaggerates differences between layers. The slab's free faces can set its gap. The melt's height is fixed by an assumed volume for each oxide, which the added thickness mostly repeats.", "note": "This is one small glass. Its step scatters from glass to glass by 0.6 to 1.2 V, depending on the layer, so only the mean of many is a prediction. A state's shares are as the DFT code divides it among the atoms, and another division would give other shares.", "zero_of_the_shifts": "The blank only adds HfO₂ to HfO₂, which should shift nothing, yet its vacuum step lies 0.26 ± 0.05 V from that of the stack with no layer, for an unknown cause. So the zero of these shifts is unsure by about that much, and those from the blank were mostly more negative than the measured ones.", "threshold_shift_of_all_cells_V": {"mean": -0.89, "standard_error": 0.088, "cells": 121, "mean_from_the_stack_with_no_layer": -0.623}, "r2SCAN": {"vacuum_step_hafnia_less_silica_eV": 0.317, "slab_gap_eV": 2.93, "highest_filled_state_shares": {"Si": 0.0, "O": 0.95, "Hf": 0.05, "Sr": 0.0, "Sn": 0.0}, "lowest_empty_state_shares": {"Si": 0.04, "O": 0.58, "Hf": 0.03, "Sr": 0.04, "Sn": 0.31}, "threshold_shift_V": -2.459, "largest_force_left_eV_per_angstrom": 0.094, "dopants": {"Sn": {"effective_coordination_number": 4.79, "oxygen_bond_angstrom": 2.021, "share_of_its_oxygens_on_Si": 0.33, "share_of_its_oxygens_on_Hf": 0.44}, "Sr": {"effective_coordination_number": 5.01, "oxygen_bond_angstrom": 2.539, "share_of_its_oxygens_on_Si": 0.46, "share_of_its_oxygens_on_Hf": 0.57}}, "Si_O_Si_bridges": 42, "oxygens_on_one_Si": 12, "O_O_bonds": 0}, "structure_from_the_learned_potentials": {"cell_angstrom": [10.5, 10.5, 29.0], "elements": "Si Si O O O Si O Si Si O O Si O O Si O O O O O O Si O O Si Si Si Si O O O Si O O O O Si O Si O O O O O Si O O O Si O O Si O Si O O Si O O O Si O Si O O O O O Si O Si O Hf O Hf O O O O O O O O O Hf Hf Hf Hf O O O O O O O Hf Hf Hf O O O O O Hf Hf O O O O Hf O Hf O O O Hf O Hf Hf O Hf O O Hf O O O O Hf Hf Hf O Hf O O O O O Hf O Hf O O O O Sr O O O O Sr Sr O Sr O O Sr O Sn Sr Sn O", "tags": "110100111011100001001011010000100110001000000011011111000101111100111011111111111121212121222112112221222221222212122122121212212121112121111222111111111111111111", "positions_angstrom": [[6.028, 6.287, 14.173], [5.701, 7.499, 9.386], [6.332, 1.3, 5.066], [4.537, 2.054, 11.642], [5.314, 8.679, 8.273], [4.929, 1.329, 5.919], [6.65, 1.354, 13.048], [6.899, 3.482, 9.918], [2.556, 1.513, 14.689], [9.841, 3.925, 6.793], [6.275, 4.72, 10.635], [0.274, 2.393, 12.56], [10.419, 6.407, 12.281], [1.359, 10.039, 5.312], [8.41, 9.022, 7.26], [3.289, 8.158, 5.492], [5.456, 6.79, 6.289], [6.169, 7.932, 14.386], [3.045, 9.826, 7.505], [9.927, 9.384, 6.831], [4.37, 6.68, 9.889], [8.284, 3.799, 7.254], [3.09, 2.44, 9.512], [1.229, 1.709, 13.693], [10.483, 0.13, 5.957], [10.132, 8.038, 12.654], [7.74, 1.018, 5.84], [6.879, 6.454, 6.983], [4.402, 2.863, 5.999], [0.426, 1.409, 6.827], [1.197, 2.675, 11.259], [3.821, 6.833, 6.272], [3.861, 0.31, 5.229], [5.047, 3.298, 13.979], [10.204, 3.892, 12.875], [8.003, 7.577, 6.655], [0.567, 2.962, 7.219], [3.082, 6.84, 7.75], [1.765, 3.301, 9.867], [7.867, 2.301, 6.826], [8.279, 9.181, 8.852], [9.19, 0.723, 5.086], [6.716, 6.516, 8.603], [3.444, 5.372, 5.645], [4.472, 10.071, 8.278], [1.948, 3.514, 6.644], [7.839, 2.7, 11.049], [4.357, 0.174, 9.788], [2.856, 9.693, 5.875], [9.127, 8.257, 13.907], [5.812, 2.398, 9.381], [3.372, 5.744, 8.955], [6.628, 8.132, 10.604], [7.904, 1.377, 11.961], [8.104, 3.951, 8.846], [0.556, 2.949, 8.837], [3.469, 4.04, 6.595], [0.039, 5.672, 14.737], [7.447, 10.14, 6.622], [9.447, 1.417, 12.54], [5.104, 1.938, 13.143], [1.084, 8.6, 13.032], [0.525, 5.253, 13.283], [2.112, 5.032, 13.261], [3.98, 4.497, 8.1], [5.157, 0.792, 7.453], [2.198, 4.926, 9.815], [7.726, 0.026, 11.082], [4.466, 1.798, 10.054], [7.414, 4.981, 6.558], [8.005, 9.072, 10.446], [9.235, 8.373, 11.264], [5.701, 9.334, 18.687], [0.728, 10.397, 17.945], [7.77, 1.083, 19.849], [5.488, 5.55, 15.572], [8.571, 3.137, 15.481], [5.78, 0.336, 19.97], [4.602, 6.208, 13.368], [0.566, 7.751, 18.088], [5.673, 7.894, 20.19], [9.364, 2.59, 20.322], [2.396, 9.573, 23.926], [9.665, 0.137, 19.959], [2.394, 2.889, 22.4], [0.605, 6.654, 19.774], [5.893, 8.138, 22.406], [9.655, 9.208, 18.523], [4.144, 6.734, 21.92], [5.935, 2.794, 20.211], [9.395, 9.569, 23.931], [7.643, 9.256, 22.113], [2.393, 1.513, 23.873], [9.075, 9.549, 16.422], [2.296, 5.442, 19.154], [4.146, 0.223, 23.498], [2.744, 9.866, 17.495], [9.446, 3.641, 18.595], [2.394, 6.763, 23.876], [0.644, 9.256, 22.11], [0.647, 6.735, 21.919], [9.486, 7.923, 20.155], [0.644, 4.006, 22.108], [5.894, 2.89, 22.4], [7.645, 0.222, 23.499], [2.392, 4.321, 23.927], [7.642, 6.736, 21.92], [3.841, 8.222, 18.348], [4.143, 1.485, 21.916], [7.644, 5.473, 23.499], [0.646, 1.484, 21.915], [9.394, 2.888, 22.4], [9.735, 5.218, 19.759], [5.895, 4.317, 23.929], [2.714, 0.228, 19.429], [4.144, 5.473, 23.501], [7.645, 1.484, 21.916], [4.491, 6.953, 16.78], [0.645, 5.472, 23.498], [9.394, 6.76, 23.873], [0.949, 1.204, 19.771], [4.144, 4.007, 22.112], [2.99, 5.432, 16.28], [9.394, 8.139, 22.404], [7.93, 4.676, 17.719], [4.147, 9.259, 22.109], [9.394, 1.508, 23.869], [4.553, 0.19, 17.602], [2.395, 8.139, 22.403], [4.224, 1.77, 19.707], [0.645, 0.223, 23.496], [2.286, 7.807, 20.36], [3.905, 6.758, 19.847], [0.757, 2.527, 18.243], [5.894, 9.567, 23.934], [3.132, 8.3, 15.92], [9.395, 4.319, 23.927], [2.414, 2.626, 20.338], [3.635, 4.672, 14.499], [7.664, 9.691, 18.74], [2.196, 4.056, 17.695], [5.895, 1.507, 23.868], [7.645, 4.007, 22.11], [5.891, 6.758, 23.875], [3.934, 0.96, 13.879], [7.519, 6.311, 19.48], [3.836, 2.958, 18.061], [8.784, 6.865, 16.445], [2.732, 2.973, 15.368], [4.956, 5.849, 18.382], [9.986, 1.312, 16.119], [8.165, 5.56, 11.621], [0.176, 4.592, 17.144], [6.202, 3.238, 17.027], [2.131, 0.383, 15.74], [8.135, 1.991, 18.119], [0.606, 7.792, 15.691], [6.222, 8.128, 17.001], [7.787, 8.297, 15.561], [3.498, 8.63, 13.515], [9.002, 4.974, 15.893], [7.453, 5.666, 13.849]]}, "structure_after_r2SCAN": {"cell_angstrom": [10.5, 10.5, 29.0], "elements": "Si Si O O O Si O Si Si O O Si O O Si O O O O O O Si O O Si Si Si Si O O O Si O O O O Si O Si O O O O O Si O O O Si O O Si O Si O O Si O O O Si O Si O O O O O Si O Si O Hf O Hf O O O O O O O O O Hf Hf Hf Hf O O O O O O O Hf Hf Hf O O O O O Hf Hf O O O O Hf O Hf O O O Hf O Hf Hf O Hf O O Hf O O O O Hf Hf Hf O Hf O O O O O Hf O Hf O O O O Sr O O O O Sr Sr O Sr O O Sr O Sn Sr Sn O", "tags": "110100111011100001001011010000100110001000000011011111000101111100111011111111111121212121222112112221222221222212122122121212212121112121111222111111111111111111", "positions_angstrom": [[6.043, 6.66, 14.037], [5.714, 7.507, 9.397], [6.332, 1.3, 5.066], [4.57, 2.074, 11.614], [5.314, 8.679, 8.273], [4.929, 1.329, 5.919], [6.654, 1.49, 13.086], [6.884, 3.522, 9.918], [2.579, 1.812, 14.717], [9.841, 3.925, 6.793], [6.282, 4.776, 10.617], [0.263, 2.566, 12.579], [10.464, 6.603, 12.221], [1.359, 10.039, 5.312], [8.41, 9.022, 7.26], [3.289, 8.158, 5.492], [5.456, 6.79, 6.289], [6.222, 8.292, 14.288], [3.045, 9.826, 7.505], [9.927, 9.384, 6.831], [4.382, 6.682, 9.876], [8.284, 3.799, 7.254], [3.079, 2.443, 9.505], [1.228, 1.973, 13.743], [10.483, 0.13, 5.957], [10.168, 8.228, 12.612], [7.74, 1.018, 5.84], [6.879, 6.454, 6.983], [4.402, 2.863, 5.999], [0.426, 1.409, 6.827], [1.189, 2.725, 11.26], [3.821, 6.833, 6.272], [3.861, 0.31, 5.229], [5.066, 3.577, 13.812], [10.24, 4.1, 12.787], [8.003, 7.577, 6.655], [0.567, 2.962, 7.219], [3.082, 6.84, 7.75], [1.763, 3.314, 9.868], [7.867, 2.301, 6.826], [8.279, 9.181, 8.852], [9.19, 0.723, 5.086], [6.716, 6.516, 8.603], [3.444, 5.372, 5.645], [4.472, 10.071, 8.278], [1.948, 3.514, 6.644], [7.821, 2.747, 11.038], [4.363, 0.196, 9.775], [2.856, 9.693, 5.875], [9.177, 8.515, 13.856], [5.8, 2.446, 9.349], [3.381, 5.749, 8.959], [6.627, 8.189, 10.591], [7.903, 1.464, 11.992], [8.104, 3.951, 8.846], [0.556, 2.949, 8.837], [3.469, 4.04, 6.595], [0.114, 5.907, 14.665], [7.447, 10.14, 6.622], [9.441, 1.576, 12.58], [5.124, 2.138, 13.128], [1.119, 8.815, 12.953], [0.582, 5.457, 13.219], [2.163, 5.212, 13.166], [3.98, 4.497, 8.1], [5.157, 0.792, 7.453], [2.19, 4.941, 9.793], [7.709, 0.104, 11.109], [4.472, 1.824, 10.036], [7.414, 4.981, 6.558], [7.991, 9.152, 10.454], [9.255, 8.501, 11.22], [5.761, 9.655, 18.637], [0.774, 10.714, 17.952], [7.82, 1.407, 19.809], [5.542, 5.896, 15.445], [8.603, 3.446, 15.358], [5.823, 0.651, 19.916], [4.581, 6.576, 13.291], [0.602, 8.068, 18.036], [5.736, 8.212, 20.134], [9.405, 2.91, 20.275], [2.448, 9.891, 23.882], [9.702, 0.456, 19.94], [2.446, 3.207, 22.356], [0.676, 6.981, 19.733], [5.946, 8.456, 22.362], [9.698, 9.532, 18.506], [4.196, 7.052, 21.876], [6.002, 3.115, 20.136], [9.448, 9.887, 23.886], [7.696, 9.574, 22.069], [2.446, 1.831, 23.828], [9.134, 9.825, 16.361], [2.352, 5.781, 19.077], [4.198, 0.542, 23.453], [2.791, 10.159, 17.492], [9.531, 3.954, 18.567], [2.447, 7.081, 23.831], [0.697, 9.574, 22.066], [0.7, 7.053, 21.875], [9.54, 8.239, 20.108], [0.696, 4.324, 22.063], [5.947, 3.208, 22.356], [7.698, 0.54, 23.454], [2.444, 4.639, 23.883], [7.695, 7.054, 21.875], [3.904, 8.526, 18.297], [4.196, 1.803, 21.872], [7.697, 5.791, 23.455], [0.699, 1.802, 21.87], [9.447, 3.207, 22.356], [9.82, 5.538, 19.703], [5.948, 4.636, 23.885], [2.782, 0.55, 19.404], [4.196, 5.791, 23.457], [7.698, 1.803, 21.872], [4.543, 7.257, 16.726], [0.698, 5.79, 23.454], [9.447, 7.078, 23.829], [1.002, 1.516, 19.743], [4.197, 4.325, 22.068], [3.065, 5.731, 16.202], [9.447, 8.457, 22.36], [8.011, 4.976, 17.676], [4.2, 9.577, 22.065], [9.447, 1.827, 23.825], [4.592, 0.488, 17.538], [2.448, 8.457, 22.359], [4.273, 2.095, 19.678], [0.698, 0.542, 23.452], [2.353, 8.128, 20.305], [3.968, 7.079, 19.804], [0.827, 2.847, 18.209], [5.946, 9.885, 23.89], [3.164, 8.599, 15.882], [9.448, 4.637, 23.883], [2.464, 2.946, 20.289], [3.703, 4.978, 14.418], [7.713, 10.033, 18.672], [2.268, 4.375, 17.645], [5.948, 1.825, 23.823], [7.698, 4.325, 22.066], [5.944, 7.076, 23.831], [3.946, 1.231, 13.916], [7.58, 6.602, 19.468], [3.894, 3.278, 18.018], [8.806, 7.131, 16.326], [2.805, 3.282, 15.333], [5.028, 6.165, 18.323], [10.005, 1.609, 16.122], [8.254, 5.61, 11.549], [0.245, 4.894, 17.073], [6.259, 3.553, 17.045], [2.143, 0.694, 15.763], [8.221, 2.296, 18.058], [0.637, 8.062, 15.653], [6.277, 8.442, 16.921], [7.83, 8.597, 15.497], [3.509, 8.992, 13.507], [9.084, 5.24, 15.859], [7.429, 6.017, 13.636]]}, "run_times": ["melt and quench of 2 cells with the learned potential PET-MAD, 64 runs (162 atoms): 2,131 to 4,715 s each on 4 vCPUs (AMD EPYC, Intel Xeon).", "r²SCAN relaxation, 127 runs (162 atoms): 116 to 2,075 s each on 16 vCPUs (AMD EPYC, Intel Xeon).", "HSE06 single point, 3 runs (162 atoms): 518 to 958 s each on 16 vCPUs (AMD EPYC)."]}